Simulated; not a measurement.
{"series": "Se on O's site in different crystals", "what_changes": "the host, in order of its band gap", "about": "These values are gathered from the members' own records, and the series may have further members that aren't given here. A pair of members is compared in the methods that have both. The methods disagree on it if two put it in opposite orders, each by more than any stated margin, and it's otherwise too close to tell if one is within that margin. Signs are counted likewise. A percentage is null where the mean size is within the margin. Agreement between methods doesn't show that they're right.", "quantities": [{"quantity": "the donor level, at which it stops being positive, in eV below the conduction-band bottom", "methods_and_checks": ["Each member is one guest atom in a supercell at one k-point, corrected for the cell's size, and usually by a larger cell in r²SCAN, which in narrow gaps has four. With VASP its structures were searched for in PBEsol and relaxed in r²SCAN, with rVV10 where that is named. The hybrids HSE06 and DD-RSH-CAM, in our DFT code, start mainly from those and from each other's, and r²SCAN's levels are set against HSE06's band edges, so the three aren't independent. Spin–orbit coupling is left out. Where an element has several sites, members may be on different ones. A value that isn't settled is left out, and the members' own records have further doubts. On 104 measured levels r²SCAN was 14% of the gap off on average, which passed our mark. It missed on 3d metals on a site and in Ge. On 105 measured levels HSE06 was 13% of the gap off on average, which passed our mark. It missed on 3d metals on a site, on interstitials and in Ge. On 98 measured levels DD-RSH-CAM was 16% of the gap off on average, which passed our mark. It missed on 3d metals on a site, on interstitials, in Ge, on single acceptors, on interstitial hydrogen and on 3d metals. The tests of the method as it's run here weren't blind: the calculation, and our rules for which values count, were refined after results on those cases had been seen, though nothing was fitted to them. In earlier blind tests against measurement, all three passed our mark on hydrogen and missed it on single donors, and r²SCAN passed it on 3d metals and missed it on single acceptors. A level in the gap is never negative, so the tally of signs says nothing here."], "members": [{"member": "NbO2 (I4_1/a)", "note": "None is counted, though there may be one, in r²SCAN. It isn't settled in HSE06 and DD-RSH-CAM."}, {"member": "ZnO (P6_3mc)", "note": "It is (+2/0) in HSE06 and DD-RSH-CAM. It isn't settled in r²SCAN.", "HSE06": 2.23, "DD-RSH-CAM": 2.63}, {"member": "In2O3 (Ia-3)", "note": "It is (+2/0) in each method.", "r²SCAN": 0.95, "HSE06": 0.93, "DD-RSH-CAM": 1.18}, {"member": "SnO2 (P4_2/mnm)", "note": "It isn't settled in HSE06 and DD-RSH-CAM.", "r²SCAN": 1.35}, {"member": "ZnInGaO4 (R3m)", "note": "It is (+6/0) in HSE06 and DD-RSH-CAM. It was also given starting structures that our other runs suggested, which other members may have lacked.", "r²SCAN": 1.82, "HSE06": 1.87, "DD-RSH-CAM": 2.19}, {"member": "Zn2SnO4 (P4_122)", "note": "It is (+2/0) in HSE06 and DD-RSH-CAM.", "r²SCAN": 1.79, "HSE06": 1.97, "DD-RSH-CAM": 2.43}, {"member": "PbTiO3 (P4mm)", "r²SCAN": 2.36, "HSE06": 2.39, "DD-RSH-CAM": 2.82}, {"member": "WO3 (P2_1/c)", "note": "It is (+2/0) in r²SCAN. It isn't settled in HSE06 and DD-RSH-CAM.", "r²SCAN": 0.71}, {"member": "TiO2 (P4_2/mnm)", "note": "It is (+4/0) in each method.", "r²SCAN": 1.12, "HSE06": 0.94, "DD-RSH-CAM": 1.25}, {"member": "BaTiO3 (P4mm)", "note": "It is (+2/0) in each method. The host is probably unstable at 0 K.", "r²SCAN": 1.93, "HSE06": 1.85, "DD-RSH-CAM": 2.28}, {"member": "CeO2 (Fm-3m)", "note": "It is (+6/0) in each method.", "r²SCAN": 1.71, "HSE06": 1.44, "DD-RSH-CAM": 2.54}, {"member": "SrTiO3 (Pm-3m)", "note": "It is (+2/0) in each method. The host is probably unstable at 0 K.", "r²SCAN": 1.79, "HSE06": 1.67, "DD-RSH-CAM": 2.14}, {"member": "MoO3 (Pnma)", "note": "It is (+2/0) in r²SCAN+rVV10 and HSE06. It isn't settled in DD-RSH-CAM.", "r²SCAN+rVV10": 1.21, "HSE06": 1.32}, {"member": "GeO2 (P4_2/mnm)", "r²SCAN": 1.88, "HSE06": 2.02, "DD-RSH-CAM": 2.47}, {"member": "TiO2 (I4_1/amd)", "note": "It is (+2/0) in each method.", "r²SCAN": 1.22, "HSE06": 1.02, "DD-RSH-CAM": 1.46}, {"member": "MgZnO2 (Pmc2_1)", "note": "It is (+2/0) in HSE06 and DD-RSH-CAM.", "r²SCAN": 2.71, "HSE06": 2.97, "DD-RSH-CAM": 3.6}, {"member": "BaTiO3 (R3m)", "note": "It is (+2/0) in each method.", "r²SCAN": 2.38, "HSE06": 2.43, "DD-RSH-CAM": 2.91}, {"member": "SrBi2Ta2O9 (Cmc2_1)", "note": "It is (+6/0) in r²SCAN and DD-RSH-CAM. It isn't settled in HSE06.", "r²SCAN": 1.72, "DD-RSH-CAM": 1.85}, {"member": "Pb2ZrTiO6 (R3m)", "note": "It is (+6/0) in each method.", "r²SCAN": 2.59, "HSE06": 2.6, "DD-RSH-CAM": 2.82}, {"member": "Ga2O3 (C2/m)", "note": "It is (+2/0) in each method.", "r²SCAN": 2.57, "HSE06": 2.52, "DD-RSH-CAM": 3.02}, {"member": "Nb2O5 (C2/c)", "note": "It is (+2/0) in r²SCAN and HSE06. It is (+4/0) in DD-RSH-CAM.", "r²SCAN": 1.35, "HSE06": 1.26, "DD-RSH-CAM": 1.39}, {"member": "PbZrO3 (Pbam)", "note": "It is (+6/0) in r²SCAN and HSE06. It isn't settled in DD-RSH-CAM. The host is probably unstable at 0 K.", "r²SCAN": 2.75, "HSE06": 2.76}, {"member": "TeO2 (P4_12_12)", "note": "It is (+2/0) in each method.", "r²SCAN": 2.69, "HSE06": 2.78, "DD-RSH-CAM": 3.17}, {"member": "Ga2O3 (R-3c)", "note": "It is (+4/0) in each method.", "r²SCAN": 2.56, "HSE06": 2.51, "DD-RSH-CAM": 2.86}, {"member": "Ta2O5 (C2/c)", "note": "It is (+2/0) in r²SCAN and HSE06. It is (+4/0) in DD-RSH-CAM.", "r²SCAN": 2.07, "HSE06": 1.95, "DD-RSH-CAM": 2.2}, {"member": "La2O3 (Ia-3)", "note": "It is (+2/0) in each method.", "r²SCAN": 3.1, "HSE06": 3.03, "DD-RSH-CAM": 3.39}, {"member": "LiNbO3 (R3c)", "note": "It is (+2/0) in each method. It was also given starting structures that our other runs suggested, which other members may have lacked.", "r²SCAN": 2.18, "HSE06": 2.13, "DD-RSH-CAM": 2.48}, {"member": "ZrO2 (P2_1/c)", "note": "It is (+2/0) in each method. It was also given starting structures that our other runs suggested, which other members may have lacked.", "r²SCAN": 2.94, "HSE06": 2.89, "DD-RSH-CAM": 3.24}, {"member": "HfZrO4 (Cmmm)", "note": "It is (+4/0) in each method.", "r²SCAN": 3.28, "HSE06": 3.2, "DD-RSH-CAM": 3.59}, {"member": "GeO2 (P3_121)", "note": "It was also given starting structures that our other runs suggested, which other members may have lacked.", "r²SCAN": 3.32, "HSE06": 3.5, "DD-RSH-CAM": 4.73}, {"member": "La2O3 (P-3m1)", "note": "None is counted, though there may be one, in r²SCAN. It isn't settled in HSE06 and DD-RSH-CAM. It has no larger supercell."}, {"member": "HfZrO4 (P-1)", "note": "It is (+2/0) in each method.", "r²SCAN": 3.15, "HSE06": 3.11, "DD-RSH-CAM": 3.5}, {"member": "LiTaO3 (R3c)", "note": "It is (+2/0) in each method. It was also given starting structures that our other runs suggested, which other members may have lacked.", "r²SCAN": 2.59, "HSE06": 2.47, "DD-RSH-CAM": 2.81}, {"member": "LaAlO3 (R-3c)", "note": "It is (+2/0) in HSE06 and DD-RSH-CAM. It has no larger supercell.", "r²SCAN": 3.73, "HSE06": 3.91, "DD-RSH-CAM": 4.13}, {"member": "ZrO2 (Pca2_1)", "note": "It is (+2/0) in each method.", "r²SCAN": 3.46, "HSE06": 3.36, "DD-RSH-CAM": 3.68}, {"member": "Sc2O3 (Ia-3)", "note": "It is (+2/0) in r²SCAN. It isn't settled in HSE06 and DD-RSH-CAM.", "r²SCAN": 3.58}, {"member": "Dy2O3 (Ia-3)", "note": "It is (+2/0) in HSE06 and DD-RSH-CAM. It rests on a trapped carrier's orbital in r²SCAN.", "r²SCAN": 3.51, "HSE06": 3.57, "DD-RSH-CAM": 3.91}, {"member": "HfZrO4 (P2_1)", "note": "It is (+2/0) in each method. It was also given starting structures that our other runs suggested, which other members may have lacked.", "r²SCAN": 3.69, "HSE06": 3.62, "DD-RSH-CAM": 3.95}, {"member": "HfO2 (P2_1/c)", "note": "It is (+2/0) in each method. It was also given starting structures that our other runs suggested, which other members may have lacked.", "r²SCAN": 3.5, "HSE06": 3.45, "DD-RSH-CAM": 3.86}, {"member": "ZrO2 (P4_2/nmc)", "note": "It is (+2/0) in each method. It was also given starting structures that our other runs suggested, which other members may have lacked.", "r²SCAN": 3.01, "HSE06": 2.95, "DD-RSH-CAM": 3.33}, {"member": "Y2O3 (Ia-3)", "note": "It is (+2/0) in HSE06 and DD-RSH-CAM. It rests on a trapped carrier's orbital in r²SCAN.", "r²SCAN": 3.69, "HSE06": 3.72, "DD-RSH-CAM": 4.13}, {"member": "HfO2 (Pca2_1)", "note": "It is (+2/0) in each method. At a charge of −4 the larger supercell gave no usable energy for its lowest state.", "r²SCAN": 4.05, "HSE06": 4.0, "DD-RSH-CAM": 4.37}, {"member": "Y3Al5O12 (Ia-3d)", "note": "It is (+2/0) in HSE06 and DD-RSH-CAM.", "r²SCAN": 4.04, "HSE06": 4.11, "DD-RSH-CAM": 4.76}, {"member": "ZrSiO4 (I4_1/amd)", "note": "It is (+2/0) in HSE06. It is (+3/0) in DD-RSH-CAM.", "r²SCAN": 4.32, "HSE06": 4.32, "DD-RSH-CAM": 4.88}, {"member": "YOF (R-3m)", "note": "It is (+2/0) in each method.", "r²SCAN": 4.67, "HSE06": 4.51, "DD-RSH-CAM": 5.18}, {"member": "Si2ON2 (Cmc2_1)", "r²SCAN": 5.8, "HSE06": 5.94, "DD-RSH-CAM": 6.53}, {"member": "MgO (Fm-3m)", "r²SCAN": 5.24, "HSE06": 5.49, "DD-RSH-CAM": 6.37}, {"member": "HfSiO4 (I4_1/amd)", "r²SCAN": 5.05, "HSE06": 5.09, "DD-RSH-CAM": 5.73}, {"member": "MgAl2O4 (Fd-3m)", "r²SCAN": 4.88, "HSE06": 5.06, "DD-RSH-CAM": 5.84}, {"member": "SiO2 (P3_221)", "note": "It was also given starting structures that our other runs suggested, which other members may have lacked.", "r²SCAN": 5.61, "HSE06": 5.71, "DD-RSH-CAM": 6.92}, {"member": "Al2O3 (R-3c)", "note": "It isn't settled in HSE06 and DD-RSH-CAM.", "r²SCAN": 5.57}, {"member": "BeO (P6_3mc)", "r²SCAN": 7.14, "HSE06": 7.35, "DD-RSH-CAM": 8.12}], "agreement": {"margin": 0.05, "all methods": {"on_each_member's_sign": {"agree": 46, "disagree": 0}, "on_each_pair's_order": {"agree": 923, "disagree": 28, "too_close_to_tell": 36}}, "HSE06 against r²SCAN": {"on_each_member's_sign": {"agree": 43, "disagree": 0}, "on_each_pair's_order": {"agree": 867, "disagree": 4, "too_close_to_tell": 32}, "mean_difference": 0.00419, "mean_absolute_difference_as_percent_of_the_mean_size": 3.2, "mean_absolute_difference_in_changes_between_members_as_percent_of_their_mean_size": 9.3}, "DD-RSH-CAM against r²SCAN": {"on_each_member's_sign": {"agree": 43, "disagree": 0}, "on_each_pair's_order": {"agree": 843, "disagree": 27, "too_close_to_tell": 33}, "mean_difference": 0.485, "mean_absolute_difference_as_percent_of_the_mean_size": 15.7, "mean_absolute_difference_in_changes_between_members_as_percent_of_their_mean_size": 21.7}}}, {"quantity": "the acceptor level, at which it turns negative, in eV above the valence-band top", "methods_and_checks": ["Each member is one guest atom in a supercell at one k-point, corrected for the cell's size, and usually by a larger cell in r²SCAN, which in narrow gaps has four. With VASP its structures were searched for in PBEsol and relaxed in r²SCAN, with rVV10 where that is named. The hybrids HSE06 and DD-RSH-CAM, in our DFT code, start mainly from those and from each other's, and r²SCAN's levels are set against HSE06's band edges, so the three aren't independent. Spin–orbit coupling is left out. Where an element has several sites, members may be on different ones. A value that isn't settled is left out, and the members' own records have further doubts. On 104 measured levels r²SCAN was 14% of the gap off on average, which passed our mark. It missed on 3d metals on a site and in Ge. On 105 measured levels HSE06 was 13% of the gap off on average, which passed our mark. It missed on 3d metals on a site, on interstitials and in Ge. On 98 measured levels DD-RSH-CAM was 16% of the gap off on average, which passed our mark. It missed on 3d metals on a site, on interstitials, in Ge, on single acceptors, on interstitial hydrogen and on 3d metals. The tests of the method as it's run here weren't blind: the calculation, and our rules for which values count, were refined after results on those cases had been seen, though nothing was fitted to them. In earlier blind tests against measurement, all three passed our mark on hydrogen and missed it on single donors, and r²SCAN passed it on 3d metals and missed it on single acceptors. A level in the gap is never negative, so the tally of signs says nothing here."], "members": [{"member": "NbO2 (I4_1/a)", "note": "None is counted, though there may be one, in r²SCAN. It isn't settled in HSE06 and DD-RSH-CAM."}, {"member": "ZnO (P6_3mc)", "note": "None was found in HSE06 and DD-RSH-CAM. None is counted, though there may be one, in r²SCAN."}, {"member": "In2O3 (Ia-3)", "note": "None is counted, though there may be one, in each method."}, {"member": "ZnInGaO4 (R3m)", "note": "None is counted, though there may be one, in each method. It was also given starting structures that our other runs suggested, which other members may have lacked."}, {"member": "PbTiO3 (P4mm)", "note": "None is counted, though there may be one, in each method."}, {"member": "WO3 (P2_1/c)", "note": "None is counted, though there may be one, in r²SCAN. It isn't settled in HSE06 and DD-RSH-CAM."}, {"member": "TiO2 (P4_2/mnm)", "note": "None is counted, though there may be one, in each method."}, {"member": "BaTiO3 (P4mm)", "note": "None is counted, though there may be one, in each method. The host is probably unstable at 0 K."}, {"member": "CeO2 (Fm-3m)", "note": "None is counted, though there may be one, in each method."}, {"member": "SrTiO3 (Pm-3m)", "note": "None is counted, though there may be one, in each method. The host is probably unstable at 0 K."}, {"member": "MoO3 (Pnma)", "note": "None is counted, though there may be one, in r²SCAN+rVV10 and HSE06. It isn't settled in DD-RSH-CAM."}, {"member": "TiO2 (I4_1/amd)", "note": "None is counted, though there may be one, in each method."}, {"member": "BaTiO3 (R3m)", "note": "None is counted, though there may be one, in each method."}, {"member": "SrBi2Ta2O9 (Cmc2_1)", "note": "None is counted, though there may be one, in r²SCAN and DD-RSH-CAM. It isn't settled in HSE06."}, {"member": "Pb2ZrTiO6 (R3m)", "note": "None is counted, though there may be one, in each method."}, {"member": "Nb2O5 (C2/c)", "note": "None is counted, though there may be one, in each method."}, {"member": "PbZrO3 (Pbam)", "note": "It is (0/−2) in r²SCAN. It is (0/−4) in HSE06. It isn't settled in DD-RSH-CAM. The host is probably unstable at 0 K.", "r²SCAN": 3.64, "HSE06": 3.64}, {"member": "TeO2 (P4_12_12)", "note": "It is (0/−2) in each method.", "r²SCAN": 3.27, "HSE06": 3.22, "DD-RSH-CAM": 3.63}, {"member": "Ga2O3 (R-3c)", "note": "None is counted, though there may be one, in each method."}, {"member": "Ta2O5 (C2/c)", "note": "None is counted, though there may be one, in each method."}, {"member": "La2O3 (Ia-3)", "r²SCAN": 4.43, "HSE06": 4.51, "DD-RSH-CAM": 5.4}, {"member": "LiNbO3 (R3c)", "note": "None is counted, though there may be one, in each method. It was also given starting structures that our other runs suggested, which other members may have lacked."}, {"member": "ZrO2 (P2_1/c)", "note": "It is (0/−2) in r²SCAN. It was also given starting structures that our other runs suggested, which other members may have lacked.", "r²SCAN": 5.17, "HSE06": 5.04, "DD-RSH-CAM": 5.75}, {"member": "HfZrO4 (Cmmm)", "note": "None is counted, though there may be one, in each method."}, {"member": "GeO2 (P3_121)", "note": "None is counted, though there may be one, in each method. It was also given starting structures that our other runs suggested, which other members may have lacked."}, {"member": "La2O3 (P-3m1)", "note": "It has no larger supercell.", "r²SCAN": 4.85, "HSE06": 4.92, "DD-RSH-CAM": 5.61}, {"member": "HfZrO4 (P-1)", "note": "None is counted, though there may be one, in r²SCAN. It isn't settled in HSE06 and DD-RSH-CAM."}, {"member": "LiTaO3 (R3c)", "note": "None is counted, though there may be one, in each method. It was also given starting structures that our other runs suggested, which other members may have lacked."}, {"member": "LaAlO3 (R-3c)", "note": "None is counted, though there may be one, in each method. It has no larger supercell."}, {"member": "ZrO2 (Pca2_1)", "note": "None is counted, though there may be one, in r²SCAN. It isn't settled in HSE06 and DD-RSH-CAM."}, {"member": "Sc2O3 (Ia-3)", "note": "It is (0/−2) in r²SCAN. It isn't settled in HSE06 and DD-RSH-CAM.", "r²SCAN": 5.3}, {"member": "Dy2O3 (Ia-3)", "r²SCAN": 5.14, "HSE06": 5.14, "DD-RSH-CAM": 6.07}, {"member": "HfZrO4 (P2_1)", "note": "None is counted, though there may be one, in r²SCAN. It isn't settled in HSE06 and DD-RSH-CAM. It was also given starting structures that our other runs suggested, which other members may have lacked."}, {"member": "HfO2 (P2_1/c)", "note": "It is (0/−2) in r²SCAN. It was also given starting structures that our other runs suggested, which other members may have lacked.", "r²SCAN": 5.53, "HSE06": 5.52, "DD-RSH-CAM": 6.29}, {"member": "ZrO2 (P4_2/nmc)", "note": "It is (0/−2) in r²SCAN and HSE06. It isn't settled in DD-RSH-CAM. It was also given starting structures that our other runs suggested, which other members may have lacked.", "r²SCAN": 5.15, "HSE06": 5.21}, {"member": "Y2O3 (Ia-3)", "note": "None is counted, though there may be one, in r²SCAN. It isn't settled in HSE06 and DD-RSH-CAM."}, {"member": "HfO2 (Pca2_1)", "note": "None is counted, though there may be one, in r²SCAN. It isn't settled in HSE06 and DD-RSH-CAM. At a charge of −4 the larger supercell gave no usable energy for its lowest state."}, {"member": "Y3Al5O12 (Ia-3d)", "note": "None is counted, though there may be one, in each method."}, {"member": "ZrSiO4 (I4_1/amd)", "note": "None is counted, though there may be one, in r²SCAN. It isn't settled in HSE06 and DD-RSH-CAM."}, {"member": "YOF (R-3m)", "r²SCAN": 5.9, "HSE06": 5.96, "DD-RSH-CAM": 7.22}, {"member": "Si2ON2 (Cmc2_1)", "note": "None is counted, though there may be one, in r²SCAN. It isn't settled in HSE06 and DD-RSH-CAM."}, {"member": "MgO (Fm-3m)", "note": "None is counted, though there may be one, in each method."}, {"member": "HfSiO4 (I4_1/amd)", "note": "It is (0/−2) in each method.", "r²SCAN": 5.82, "HSE06": 5.89, "DD-RSH-CAM": 7.09}, {"member": "SiO2 (P3_221)", "note": "It is (0/−2) in each method. It was also given starting structures that our other runs suggested, which other members may have lacked.", "r²SCAN": 7.25, "HSE06": 7.28, "DD-RSH-CAM": 9.88}, {"member": "BeO (P6_3mc)", "note": "It is (0/−2) in each method.", "r²SCAN": 8.96, "HSE06": 8.76, "DD-RSH-CAM": 10.21}], "agreement": {"margin": 0.05, "all methods": {"on_each_member's_sign": {"agree": 12, "disagree": 0}, "on_each_pair's_order": {"agree": 63, "disagree": 0, "too_close_to_tell": 3}}, "HSE06 against r²SCAN": {"on_each_member's_sign": {"agree": 12, "disagree": 0}, "on_each_pair's_order": {"agree": 63, "disagree": 0, "too_close_to_tell": 3}, "mean_difference": -0.00167, "mean_absolute_difference_as_percent_of_the_mean_size": 1.2, "mean_absolute_difference_in_changes_between_members_as_percent_of_their_mean_size": 5.6}, "DD-RSH-CAM against r²SCAN": {"on_each_member's_sign": {"agree": 10, "disagree": 0}, "on_each_pair's_order": {"agree": 44, "disagree": 0, "too_close_to_tell": 1}, "mean_difference": 1.08, "mean_absolute_difference_as_percent_of_the_mean_size": 19.2, "mean_absolute_difference_in_changes_between_members_as_percent_of_their_mean_size": 37.7}}}, {"quantity": "formation energy from the elements at 0 K, with the Fermi level in mid-gap, in eV", "methods_and_checks": ["The guest comes from its element at 0 K, and any atom that it replaces returns to its own, so no compound limits their chemical potentials. The Fermi level is in the middle of HSE06's gap, and each method has its own lowest charge there. The elements have r²SCAN's structures and magnetic orders in each method, but for weak moments and moves worth under 0.05 eV, and any change that r²SCAN found in a larger supercell is added in each. Unless it's noted otherwise, the r²SCAN and rev-vdW-DF2 values are VASP's, shifted by our DFT code's difference from it on single points in r²SCAN. The HSE06 value comes from the same code and supercells as its levels, with no dispersion forces. The rev-vdW-DF2 value comes from single points in VASP on r²SCAN's structures and spins, at each charge within 0.5 eV of the lowest in r²SCAN. HSE06's and rev-vdW-DF2's formation energies haven't been checked against measurements."], "members": [{"member": "ZnO (P6_3mc)", "r²SCAN": 2.87, "HSE06": 2.89, "rev-vdW-DF2": 3.18}, {"member": "In2O3 (Ia-3)", "note": "The shift of VASP's values is 0.20 eV downwards.", "r²SCAN": 3.69, "HSE06": 3.39, "rev-vdW-DF2": 3.68}, {"member": "ZnInGaO4 (R3m)", "note": "It was also given starting structures that our other runs suggested, which other members may have lacked.", "r²SCAN": 3.59, "HSE06": 3.52, "rev-vdW-DF2": 3.81}, {"member": "Zn2SnO4 (P4_122)", "r²SCAN": 3.75, "rev-vdW-DF2": 3.94}, {"member": "PbTiO3 (P4mm)", "r²SCAN": 4.03, "HSE06": 3.87, "rev-vdW-DF2": 4.02}, {"member": "BaTiO3 (P4mm)", "note": "The shift of VASP's values is 0.24 eV downwards. The host is probably unstable at 0 K.", "r²SCAN": 5.77, "HSE06": 5.36, "rev-vdW-DF2": 5.72}, {"member": "SrTiO3 (Pm-3m)", "note": "The host is probably unstable at 0 K.", "r²SCAN": 6.06, "HSE06": 5.73, "rev-vdW-DF2": 5.99}, {"member": "MoO3 (Pnma)", "note": "The charge in mid-gap is +4 in r²SCAN+rVV10, +3 in HSE06, +4 in rev-vdW-DF2. The shift of VASP's values is 0.25 eV downwards.", "r²SCAN+rVV10": 2.5, "HSE06": 2.4, "rev-vdW-DF2": 2.37}, {"member": "MgZnO2 (Pmc2_1)", "r²SCAN": 3.54, "HSE06": 3.49, "rev-vdW-DF2": 3.85}, {"member": "BaTiO3 (R3m)", "note": "The shift of VASP's values is 0.29 eV downwards.", "r²SCAN": 5.72, "HSE06": 5.35, "rev-vdW-DF2": 5.68}, {"member": "Pb2ZrTiO6 (R3m)", "r²SCAN": 4.46, "HSE06": 4.17, "rev-vdW-DF2": 4.4}, {"member": "Ga2O3 (C2/m)", "r²SCAN": 4.42, "rev-vdW-DF2": 4.5}, {"member": "PbZrO3 (Pbam)", "note": "The host is probably unstable at 0 K.", "r²SCAN": 4.13, "HSE06": 3.92, "rev-vdW-DF2": 4.15}, {"member": "TeO2 (P4_12_12)", "r²SCAN": 3.31, "HSE06": 3.21, "rev-vdW-DF2": 3.18}, {"member": "Ga2O3 (R-3c)", "note": "The shift of VASP's values is 0.20 eV downwards.", "r²SCAN": 6.35, "HSE06": 6.09, "rev-vdW-DF2": 6.42}, {"member": "Ta2O5 (C2/c)", "note": "The shift of VASP's values is 0.24 eV downwards.", "r²SCAN": 4.88, "HSE06": 4.31, "rev-vdW-DF2": 4.88}, {"member": "La2O3 (Ia-3)", "r²SCAN": 3.79, "HSE06": 3.63, "rev-vdW-DF2": 3.94}, {"member": "LiNbO3 (R3c)", "note": "It was also given starting structures that our other runs suggested, which other members may have lacked.", "r²SCAN": 4.86, "HSE06": 4.53, "rev-vdW-DF2": 4.85}, {"member": "ZrO2 (P2_1/c)", "note": "It was also given starting structures that our other runs suggested, which other members may have lacked.", "r²SCAN": 6.31, "HSE06": 6.18, "rev-vdW-DF2": 6.15}, {"member": "HfZrO4 (Cmmm)", "r²SCAN": 6.02, "HSE06": 5.91, "rev-vdW-DF2": 5.98}, {"member": "GeO2 (P3_121)", "note": "It was also given starting structures that our other runs suggested, which other members may have lacked.", "r²SCAN": 3.34, "HSE06": 3.39, "rev-vdW-DF2": 3.21}, {"member": "La2O3 (P-3m1)", "note": "It has no larger supercell.", "r²SCAN": 3.24, "HSE06": 2.92, "rev-vdW-DF2": 3.35}, {"member": "HfZrO4 (P-1)", "r²SCAN": 6.52, "rev-vdW-DF2": 6.38}, {"member": "LiTaO3 (R3c)", "note": "It was also given starting structures that our other runs suggested, which other members may have lacked.", "r²SCAN": 5.71, "HSE06": 5.35, "rev-vdW-DF2": 5.65}, {"member": "LaAlO3 (R-3c)", "note": "It has no larger supercell.", "r²SCAN": 7.74, "HSE06": 7.35, "rev-vdW-DF2": 7.75}, {"member": "ZrO2 (Pca2_1)", "r²SCAN": 6.51, "rev-vdW-DF2": 6.37}, {"member": "Sc2O3 (Ia-3)", "note": "The shift of VASP's values is 0.21 eV downwards.", "r²SCAN": 6.24, "rev-vdW-DF2": 6.16}, {"member": "Dy2O3 (Ia-3)", "note": "The shift of VASP's values is 0.39 eV downwards.", "r²SCAN": 4.85, "rev-vdW-DF2": 4.95}, {"member": "HfZrO4 (P2_1)", "note": "It was also given starting structures that our other runs suggested, which other members may have lacked.", "r²SCAN": 6.74, "HSE06": 6.55, "rev-vdW-DF2": 6.63}, {"member": "HfO2 (P2_1/c)", "note": "It was also given starting structures that our other runs suggested, which other members may have lacked.", "r²SCAN": 6.74, "HSE06": 6.6, "rev-vdW-DF2": 6.59}, {"member": "ZrO2 (P4_2/nmc)", "note": "It was also given starting structures that our other runs suggested, which other members may have lacked.", "r²SCAN": 7.13, "rev-vdW-DF2": 7.1}, {"member": "Y2O3 (Ia-3)", "r²SCAN": 5.08, "HSE06": 4.88, "rev-vdW-DF2": 5.13}, {"member": "HfO2 (Pca2_1)", "note": "At a charge of −4 the larger supercell gave no usable energy for its lowest state.", "r²SCAN": 6.93, "HSE06": 6.78, "rev-vdW-DF2": 6.86}, {"member": "Y3Al5O12 (Ia-3d)", "r²SCAN": 7.01, "HSE06": 6.69, "rev-vdW-DF2": 7.04}, {"member": "ZrSiO4 (I4_1/amd)", "r²SCAN": 7.21, "HSE06": 6.96, "rev-vdW-DF2": 7.18}, {"member": "YOF (R-3m)", "r²SCAN": 6.12, "HSE06": 5.86, "rev-vdW-DF2": 6.19}, {"member": "Si2ON2 (Cmc2_1)", "r²SCAN": 5.02, "HSE06": 4.95, "rev-vdW-DF2": 4.87}, {"member": "MgO (Fm-3m)", "r²SCAN": 7.58, "HSE06": 7.28, "rev-vdW-DF2": 7.77}, {"member": "HfSiO4 (I4_1/amd)", "r²SCAN": 7.46, "HSE06": 7.3, "rev-vdW-DF2": 7.54}, {"member": "MgAl2O4 (Fd-3m)", "r²SCAN": 6.98, "HSE06": 6.71, "rev-vdW-DF2": 7.04}, {"member": "SiO2 (P3_221)", "note": "It was also given starting structures that our other runs suggested, which other members may have lacked.", "r²SCAN": 5.07, "HSE06": 5.04, "rev-vdW-DF2": 4.93}, {"member": "Al2O3 (R-3c)", "r²SCAN": 9.56, "HSE06": 9.18, "rev-vdW-DF2": 9.63}, {"member": "BeO (P6_3mc)", "r²SCAN": 8.96, "HSE06": 8.54, "rev-vdW-DF2": 8.96}], "agreement": {"margin": 0.1, "all methods": {"on_each_member's_sign": {"agree": 43, "disagree": 0}, "on_each_pair's_order": {"agree": 840, "disagree": 4, "too_close_to_tell": 52}}, "r²SCAN against rev-vdW-DF2": {"on_each_member's_sign": {"agree": 42, "disagree": 0}, "on_each_pair's_order": {"agree": 811, "disagree": 1, "too_close_to_tell": 49}, "mean_difference": -0.00738, "mean_absolute_difference_as_percent_of_the_mean_size": 1.7, "mean_absolute_difference_in_changes_between_members_as_percent_of_their_mean_size": 7.4}, "HSE06 against rev-vdW-DF2": {"on_each_member's_sign": {"agree": 36, "disagree": 0}, "on_each_pair's_order": {"agree": 594, "disagree": 3, "too_close_to_tell": 33}, "mean_difference": -0.23, "mean_absolute_difference_as_percent_of_the_mean_size": 4.6, "mean_absolute_difference_in_changes_between_members_as_percent_of_their_mean_size": 10.2}}}]}